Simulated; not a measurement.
{"formula": "Ga7AlO12", "space_group": "P-1", "property": "point defect", "of": {"defect": "interstitial O"}, "method": {"name": "r²SCAN supercell at one k-point, searched from several starting structures in PBEsol, relaxed in VASP, given its energies by single points in our DFT code, corrected for its size, and set against HSE06's band edges", "program": "VASP 6.6.1 for the supercells' structures, with our DFT code for their energies, our DFT code for the band edges and the permittivity, and pydefect 0.10.1 for the correction", "known_error": "This sort of defect wasn't checked systematically, but donors' levels deeper than 0.1 eV were 0.4 eV from measured ones on average, and anion vacancies' 0.6 eV; formation energies were 0.5 eV off for Schottky and Frenkel pairs, nearly all in halides, and a like calculation of neutral oxygen vacancies was 0.8 eV off. All those tests but the oxygen vacancies' had VASP's energies for the supercells, and not our DFT code's. The cells weren't relaxed again in our DFT code, which would usually change the energies only slightly. A capture's relaxation and emission peak are more sensitive to that."}, "notes": ["Charges from +2 to −2 were calculated, in a supercell of 120 atoms whose images lie 9.7 Å apart. There, at one mean-value k-point, away from Γ, VASP relaxed 17 defect structures with PBEsol, and then, with r²SCAN, the best at each charge that the defect held. A relaxation stops, often at its first step in the second functional, once it is predicted to gain under 4 meV more in the first or 8 meV in the second, and that gain is counted. One that runs out of steps may have up to 50 meV left. The size correction (after Kumagai and Oba) uses a static permittivity of 9.6 to 12.1 by axis.", "O₂ is taken as no richer than at 1000 K and 1 bar, and all else is at 0 K.", "The remaining notes are on the crystal's structure and ground state.", "The gap in r²SCAN is typically 20 to 30% too narrow, by our tests."], "caution": "Some of these results are doubtful; see the notes after them.", "values": {"host_band_gap_eV": 4.38, "stable_charges": [2, 1, 0, -2], "transition_levels": [{"charges": "+2/+1", "above_valence_band_eV": 0.74, "below_conduction_band_eV": 3.64}, {"charges": "+1/0", "above_valence_band_eV": 1.19, "below_conduction_band_eV": 3.19}, {"charges": "0/-2", "above_valence_band_eV": 3.25, "below_conduction_band_eV": 1.13}], "formation_energy_with_fermi_level_at_valence_band_top_eV": {"+2": 1.44, "+1": 2.18, "0": 3.37, "-1": 6.75, "-2": 9.87}, "formation_energy_with_fermi_level_in_mid_gap_eV": 3.37, "growth_for_these_energies": {"favours_the_defect": "most", "chemical_potentials_from_elements_at_0_K_eV": {"O": -1.1}, "in_equilibrium_with": ["O₂ gas at 1000 K and 1 bar"]}, "opposite_growth": {"chemical_potentials_from_elements_at_0_K_eV": {"O": -3.36}, "in_equilibrium_with": ["solid Al₂O₃ from the Materials Project", "solid GaO from our own calculations"], "adds_to_formation_energy_eV": 2.26}, "unpaired_electrons": {"+2": 2, "+1": 1, "0": 0, "-2": 0}, "capture_of_a_carrier": {"charge_before": -2, "captures": "hole", "zero_phonon_line_eV": 3.12, "relaxation_energy_eV": null, "mean_phonon_energy_meV": null, "huang_rhys_factor": null, "classical_barrier_to_nonradiative_capture_eV": null, "emission_peak_if_radiative_eV": null, "emission_width_at_300_K_eV": null}}, "structure": {"cell": {"a": 7.48, "b": 7.593, "c": 8.363, "alpha": 72.73, "beta": 75.3, "gamma": 67.4}, "sites": [["Ga", "2i", 0.0273, 0.291, 0.2881], ["Ga", "2i", 0.0935, 0.0899, 0.7048], ["Ga", "2i", 0.1635, 0.6586, 0.0444], ["Ga", "2i", 0.2259, 0.4576, 0.4614], ["Ga", "2i", 0.2768, 0.0415, 0.0368], ["Ga", "2i", 0.3427, 0.8434, 0.4545], ["Ga", "2i", 0.4102, 0.4113, 0.7969], ["Al", "2i", 0.4709, 0.21, 0.2102], ["O", "2i", 0.0376, 0.3103, 0.5267], ["O", "2i", 0.0516, 0.276, 0.0557], ["O", "2i", 0.1235, 0.8831, 0.618], ["O", "2i", 0.1249, 0.8677, 0.1315], ["O", "2i", 0.197, 0.4721, 0.6954], ["O", "2i", 0.2207, 0.4358, 0.2195], ["O", "2i", 0.2924, 0.0622, 0.2753], ["O", "2i", 0.3099, 0.0189, 0.8047], ["O", "2i", 0.3752, 0.6338, 0.3697], ["O", "2i", 0.3802, 0.6229, 0.878], ["O", "2i", 0.4496, 0.2231, 0.4359], ["O", "2i", 0.4619, 0.1936, 0.9779]], "relaxed_in": "r²SCAN", "starting_structure": "an ordered model of a disordered alloy, made by putting other elements into a structure from the Materials Project or the Crystallography Open Database and relaxing it with the learned potential PET-OMat"}, "ground_state": {"method": "r²SCAN", "program": "our DFT code", "energy_above_hull_meV_per_atom": 2, "magnetic_order": "none"}, "notes_on_the_results": {"notes": ["Aligned by the mean electrostatic potential, HSE06's valence-band top lies 0.85 eV below r²SCAN's, and its conduction-band bottom 0.31 eV above r²SCAN's, whose gap is 3.21 eV with the supercell's settings. Unless it is said below, a deep level stays put while those edges move, so its depth changes by that edge's shift.", "The formation energies and levels are from single points in our DFT code with r²SCAN, at the same k-point, on the structures that VASP relaxed: the perfect cell's and the defect's at charges of +2, +1, 0, −1 and −2. The elements' energies are our DFT code's too, as the chemical potentials are. The structures, the spins, the orbitals that decide which states count and the relaxation that follows a capture are VASP's. So are r²SCAN's own gap and band edges above, and the energy by which the perfect crystal traps a carrier, which therefore compares only roughly with the energies here.", "The level (0/−2) takes more than one electron at once (negative U), and there the charge −1 lies 0.13 eV higher.", "At a charge of −2, it has 3 Ga at 2.00 to 2.03 Å and 3 O at 2.37 to 2.41 Å, and one O atom has moved 1.0 Å away from it. At a charge of 0, it has 1 O at 1.44 Å. At a charge of +1, with one unpaired electron and 82% of the atoms' spin on three O, it has 1 O at 1.37 Å. At a charge of +2, with two unpaired electrons and 74% of the atoms' spin on two O, it has 1 O at 1.26 Å, and one Ga atom has moved 1.1 Å away from it.", "These energies put the crystal 2 meV per atom above its competing phases of other formulas, which is within the functional's error, so it is taken as level with them, which narrows the chemical potentials' range or fixes them. From its element at 0 K, whatever else that would form, it costs 1.10 eV less.", "At a charge of −2 the defect can capture a hole from the valence-band top, which frees 3.12 eV. The energy that the atoms then give to phonons is uncertain, since before they move the captured carrier may lie partly in a band, so it isn't given, and nor is what follows from it. Any error in HSE06's gap passes into these energies. This capture is at the level (−1/−2), 3.12 eV above the valence-band top and 1.26 eV below the conduction-band bottom. That isn't among the levels above, since the state at a charge of −1 misses being stable by 0.13 eV where it comes nearest. In that state, with one unpaired electron and 59% of the atoms' spin on one O, it has 2 Ga at 1.99 to 2.06 Å and 2 O at 2.15 Å, and one O atom has moved 0.8 Å away from it. The hole is taken from its band's edge, though by this method it first traps itself in this crystal, by 0.63 eV, which would lower the zero-phonon line by as much.", "The level (+2/+1) lies inside r²SCAN's own valence band, and would leave the gap if it moved with that edge to HSE06's. By this method, the last hole at a charge of +2 is bound hardly more deeply, if at all, than one that traps itself in the perfect crystal, which gains 0.63 eV with its self-interaction avoided. So it may belong or pass to the host, and that charge may not be stable. Each charge's spin was chosen in PBEsol, at a k-point that splits degenerate levels, so a higher one may be the true one. Only its likeliest places were calculated, so a lower one may have been missed. Only the nearest neighbours are listed, so longer bonds may be left out. HSE06 often makes so wide a gap too narrow, by a few tenths of an eV or, in the widest, by over 2 eV, so levels may lie further from one edge or both than is given, and one just inside the true gap may be missed. The edges' error also passes into the formation energies of charged states, and of those with a shallow or localised carrier."]}, "run_times": {"this_property": ["Our DFT code, r²SCAN single point, 7 runs: from 16 s (40 atoms, 3×3×3 k-mesh) to 5.0 min (121 atoms, 1 k-point, spin-polarised, charged cell) on 4 vCPUs, summing to 16 min.", "Our DFT code, HSE06 single point with band energies (40 atoms, 18 k-points, bands at 1 k-point): 4.1 min on 16 vCPUs (AMD EPYC).", "Our DFT code, r²SCAN single point with band energies (40 atoms, 48 k-points, bands at 4 k-points): 19 s on 16 vCPUs (AMD EPYC).", "Our DFT code, r²SCAN DFPT Γ-point phonons, permittivity and Born charges with their ground state (40 atoms, 3×3×3 k-mesh, further k-points of its own for the field's response): 4.3 min on 16 vCPUs (AMD EPYC).", "pydefect, finite-size charge corrections, 18 runs: 2 to 4 s each on 4 vCPUs (AMD EPYC), summing to 51 s.", "Its runs, timed or not, include those on the perfect crystal, and any on an element, but not those behind its hull of competing phases."]}}